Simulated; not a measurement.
{"formula": "NiSb2O4", "space_group": "P4_2/mbc", "property": "surface energy and band edges", "of": {"face": "(1 0 0)", "termination": "SbO2 (out of Sb2O2), with Sb (out of Sb2O2) at 1.35 Å and O at 1.59 Å beneath it as cut"}, "method": {"name": "r²SCAN+U (U = 2.4 eV on Ni) on a slab, with HSE06 for the band edges that are marked so", "program": "dft", "known_error": "Magnets with a gap are untested, and on ten faces of other crystals ionisation energies were on average 0.8 eV too low in r²SCAN and 0.4 eV off in HSE06, and up to 1.7 and 1.1 too low. No slab in those tests had a U."}, "notes": ["The slab was started in the crystal's magnetic order, and no other was tried at the face.", "The band edges are the crystal's own, and leave out the face's states in the gap.", "The moments are sizes, for each element's outermost atoms, however deep those lie. Each is within a sphere whose radius is about 0.4 of its atom's shortest bond, so a change in that bond at the face changes the value by that alone.", "The cut isn't flat, but goes round some atoms.", "The cut breaks 8.0 Ni–O (2.11 Å) bonds per nm², for the two new faces together.", "With a U, the d or f electrons at a face may have several states, and no other was sought.", "The slab is bare and stoichiometric. A learned potential (PET-OMat) chose its cut and starting positions, from which r²SCAN+U relaxed it, with its middle held. A reconstruction may have been missed.", "The values leave out spin–orbit coupling.", "The remaining notes are on the crystal's structure and ground state.", "In our tests on oxides of divalent Mn or Ni, the gap in r²SCAN with a U was mostly too narrow, by up to 1.8 eV.", "r²SCAN+U can choose the wrong magnetic order, or give one to a crystal that really has none."], "structure": {"cell": {"a": 8.436, "c": 5.948}, "sites": [["Ni", "4d", 0, 0.5, 0.25], ["Sb", "8h", 0.1645, 0.1725, 0], ["O", "8g", 0.1767, 0.6767, 0.25], ["O", "8h", 0.1367, 0.4011, 0]], "relaxed_in": "r²SCAN+U (U = 2.4 eV on Ni)", "starting_structure": "a measured one from the Crystallography Open Database", "slab": {"atoms": 84, "thickness_A": 25.3, "surface_cell": {"a": 5.95, "b": 8.44, "gamma": 90.0}}}, "values": {"surface_energy_J_per_m2": 0.49, "ionisation_energy_eV": 6.81, "electron_affinity_eV": 4.37, "ionisation_energy_hse06_eV": 7.21, "electron_affinity_hse06_eV": 4.2, "gap_at_face_eV": 1.85, "filled_surface_states_above_valence_top_eV": 0.59, "tensile_surface_stress_averaged_over_directions_N_per_m": 0.2, "outer_atoms_move_out_from_slab_middle_A": {"O": 0.29, "Sb": 0.13}, "moment_within_spheres_of_topmost_atoms_μB": {"Ni": 1.67}, "their_moment_within_spheres_in_the_crystal_μB": {"Ni": 1.7}}, "ground_state": {"method": "r²SCAN+U", "program": "dft", "energy_above_hull_meV_per_atom": 0, "magnetic_order": "antiferromagnetic"}, "run_times": {"this_property": ["The learned potential PET-OMat, first guess at the structure, which DFT may not use (28 atoms): 8 s on 4 vCPUs (Intel Xeon).", "The learned potential PET-OMat, screening and relaxations of candidate slabs, 4 runs: from 1.8 min (at most 96 atoms, 1 face) to 6.8 min (at most 96 atoms, 7 faces) on 16 vCPUs, summing to 18 min.", "r²SCAN+U relaxation in a fixed cell, 3 runs (spin-polarised, cell with vacuum): from 44 s (56 atoms, 6 k-points, 4 steps) to 2.1 min (84 atoms, 3 k-points, 8 steps) on 16 vCPUs, summing to 4.4 min.", "r²SCAN+U single point, 5 runs (spin-polarised): from 42 s (28 atoms, 40 k-points) to 7.2 min (56 atoms, 12 k-points, cell with vacuum) on 4 vCPUs, summing to 14 min.", "r²SCAN+U single point (84 atoms, 8 k-points, spin-polarised, cell with vacuum): 2.7 min on 16 vCPUs (AMD EPYC).", "r²SCAN+U relaxation in a fixed cell, 3 runs (spin-polarised, cell with vacuum): from 73 s (84 atoms, 6 k-points, 5 steps) to 6.2 min (140 atoms, 3 k-points, 8 steps) on 16 vCPUs (AMD EPYC), summing to 9.0 min.", "r²SCAN+U single point, 7 runs (spin-polarised, cell with vacuum): from 28 s (56 atoms, 6 k-points) to 7.4 min (140 atoms, 8 k-points) on 16 vCPUs (AMD EPYC), summing to 21 min.", "r²SCAN+U single point with band energies, 3 runs (spin-polarised, cell with vacuum): from 2.8 min (84 atoms, 8 k-points, bands at 18 k-points) to 14 min (140 atoms, 8 k-points, bands at 13 k-points) on 16 vCPUs (AMD EPYC), summing to 22 min.", "r²SCAN+U single point with band energies (28 atoms, 16 k-points, bands at 1 k-point, spin-polarised): 31 s on 4 vCPUs (AMD EPYC).", "HSE06 single point (28 atoms, 16 k-points, spin-polarised): 1.9 min on 16 vCPUs (AMD EPYC).", "HSE06 single point, 3 runs (spin-polarised, cell with vacuum): from 5.6 min (56 atoms, 6 k-points) to 9.7 min (84 atoms, 3 k-points) on 16 vCPUs (AMD EPYC), summing to 22 min.", "Together these used 28 vCPU-hours.", "These runs were for 3 cuts of its faces together."]}}